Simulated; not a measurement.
{"material": "amorphous SiO₂/largely crystalline HfO₂ with an oxide layer of Be, at 3.6×10¹⁴ cations/cm²", "family": "thinner and thicker dipole layers between amorphous silica and largely crystalline hafnia", "design": {"dopant": "Be", "codopant": null, "share": 50, "cations": 4}, "added_cations_1e14_per_cm2": {"Be": 3.63}, "method": "Learned potentials made this structure. NEP89 quenched the two films, and PET-MAD relaxed them, and then, with every mass set to 25 u, melted the middle of the stack at 5000 K, held it at 3200 K for 4.5 ps, cooled it to 1400 K in 9 ps and then to 100 K, and relaxed it. r²SCAN at 500 eV (PAW, Γ point, dipole correction) then relaxed it for up to 12 steps, towards 0.12 eV/Å. Atoms tagged 0 stayed where the potentials put them, and those tagged 2 moved as one body. The undoped stacks' and crystalline oxides' values were calculated beforehand in the DFT code, with the same PAW files. A threshold shift is the vacuum step of a blank, which is the same stack with a layer of HfO₂, less this stack's. The blank's layer has as many cations as this one. What HSE06 adds to the blank is taken from a blank with eight. No cell was tested for whether bonds still join the silica to the hafnia.", "check_against_measurements": "At this dose the method failed its check. With La, Al and Y, mean shifts from the blank were 0.165 V off, where predicting no shift gives 0.166, though the three came out in the measured order. From the stack with no layer, which wasn't the check's zero, they were 0.05 V off. The measured values were interpolated or scaled from other doses, and the other elements and quantities are unchecked at this one. No measured shift was compared for Be.", "limits": "There is no silicon channel, gate metal or fixed charge, and the layer was put at the interface by hand. The potentials have no explicit long-range electrostatics. PET-MAD's energies favour large dipoles more than r²SCAN's do, so it probably exaggerates differences between layers. The slab's free faces can set its gap. The melt's height is fixed by an assumed volume for each oxide, which the added thickness mostly repeats.", "note": "This is one small glass. Its step scatters from glass to glass by 0.6 to 1.2 V, depending on the layer, so only the mean of many is a prediction. A state's shares are as the DFT code divides it among the atoms, and another division would give other shares.", "zero_of_the_shifts": "The blank only adds HfO₂ to HfO₂, which should shift nothing, yet its vacuum step lies 0.21 ± 0.05 V from that of the stack with no layer, for an unknown cause. So the zero of these shifts is unsure by about that much, and those from the blank were mostly more negative than the measured ones.", "threshold_shift_of_all_cells_V": {"mean": 0.007, "standard_error": 0.064, "cells": 128, "mean_from_the_stack_with_no_layer": 0.22}, "r2SCAN": {"vacuum_step_hafnia_less_silica_eV": -1.118, "slab_gap_eV": 4.462, "highest_filled_state_shares": {"O": 0.94, "Si": 0.0, "Hf": 0.05, "Be": 0.0}, "lowest_empty_state_shares": {"O": 0.41, "Si": 0.0, "Hf": 0.59, "Be": 0.0}, "threshold_shift_V": -0.195, "largest_force_left_eV_per_angstrom": 0.079, "dopants": {"Be": {"effective_coordination_number": 3.09, "oxygen_bond_angstrom": 1.547, "share_of_its_oxygens_on_Si": 0.69, "share_of_its_oxygens_on_Hf": 0.54}}, "Si_O_Si_bridges": 40, "oxygens_on_one_Si": 16, "O_O_bonds": 0}, "structure_from_the_learned_potentials": {"cell_angstrom": [10.5, 10.5, 27.0], "elements": "O Si O Si O O O Si Si Si Si O O O O O O O Si O O O O O O O O Si Si O O O Si Si Si Si O O O O O Si O Si Si O O Si O O O Si Si Si O O Si O O O O O O O O O O Si Si O O Si O O O O Hf O Hf O Hf O O O O O O O Hf O O O O Hf O Hf Hf Hf Hf Hf O O O O O O O O Hf Hf O O O O O O O O Hf Hf O O Hf O Hf O O Hf O Hf O Hf O O Hf O Hf O Hf Hf O Hf O O Be O Be O Be O O Be", "tags": "11100011011101111000110011011101001011001111000111100000000100000100000112211211111112122112122122112222121111211122211212222222211211212212112211111111", "positions_angstrom": [[4.891, 7.855, 15.944], [3.643, 2.151, 12.0], [6.748, 2.601, 9.947], [8.991, 2.382, 6.317], [5.299, 9.043, 7.216], [9.316, 6.219, 5.231], [3.205, 0.979, 12.95], [9.262, 1.501, 11.151], [4.609, 7.704, 7.799], [2.229, 4.75, 11.34], [6.734, 2.754, 11.589], [1.803, 10.2, 10.192], [9.418, 9.768, 7.579], [10.007, 2.859, 10.839], [6.917, 5.595, 9.563], [2.944, 6.131, 11.651], [4.362, 5.084, 9.553], [3.86, 3.095, 8.105], [1.38, 1.75, 6.676], [6.755, 5.609, 5.224], [2.906, 3.624, 12.314], [4.889, 7.573, 9.404], [10.026, 8.776, 5.23], [5.055, 3.831, 5.965], [7.054, 4.245, 12.173], [8.702, 0.857, 9.766], [8.08, 2.36, 7.671], [5.49, 6.152, 9.961], [6.992, 5.803, 12.629], [4.217, 7.752, 13.282], [10.437, 7.407, 7.429], [7.943, 1.782, 12.108], [5.292, 5.45, 5.897], [2.692, 6.386, 6.248], [2.628, 0.838, 9.389], [8.342, 5.941, 8.857], [5.646, 6.336, 11.628], [9.534, 5.439, 9.774], [0.071, 2.704, 6.59], [8.96, 0.892, 5.613], [2.015, 4.288, 9.782], [0.871, 1.486, 15.173], [0.637, 4.998, 11.664], [0.521, 9.595, 10.972], [9.948, 10.167, 6.081], [8.339, 5.241, 7.416], [8.464, 3.611, 5.398], [7.517, 1.551, 8.943], [10.208, 0.299, 11.694], [0.788, 8.463, 12.092], [5.253, 2.368, 12.101], [4.161, 2.634, 6.583], [5.199, 0.071, 7.731], [8.218, 5.172, 5.797], [0.951, 0.298, 6.078], [2.693, 2.35, 5.911], [10.4, 7.28, 5.798], [2.547, 5.174, 7.341], [3.906, 0.121, 8.71], [10.223, 8.713, 9.857], [8.208, 7.57, 8.698], [5.4, 6.366, 7.264], [3.919, 6.022, 5.214], [6.625, 0.3, 8.439], [1.715, 1.569, 8.24], [3.196, 1.882, 10.47], [4.995, 1.237, 6.605], [9.597, 8.398, 8.429], [3.162, 4.442, 8.669], [3.12, 7.67, 7.142], [1.366, 6.71, 5.397], [4.501, 8.666, 14.501], [8.42, 6.521, 12.352], [1.808, 9.736, 21.782], [1.81, 6.238, 21.786], [0.848, 4.867, 16.474], [4.082, 4.479, 17.563], [1.807, 2.735, 21.782], [6.261, 9.783, 16.418], [0.181, 2.725, 18.19], [3.555, 1.016, 17.684], [0.138, 6.391, 18.168], [2.97, 2.878, 17.709], [5.41, 6.283, 17.979], [5.039, 1.089, 16.293], [4.214, 4.488, 19.772], [2.828, 5.992, 18.148], [9.463, 4.494, 19.771], [2.959, 7.987, 21.358], [2.714, 9.592, 17.746], [7.633, 0.629, 16.919], [9.467, 7.986, 19.773], [1.037, 0.104, 14.31], [2.956, 0.986, 21.355], [6.734, 0.989, 19.969], [10.404, 6.73, 12.428], [0.373, 9.736, 20.252], [5.624, 6.238, 20.257], [9.3, 7.866, 17.48], [6.542, 6.278, 16.17], [9.46, 0.992, 19.77], [1.488, 4.488, 19.968], [9.5, 9.74, 21.72], [9.498, 2.74, 21.722], [5.785, 9.636, 14.482], [9.501, 6.238, 21.728], [7.436, 8.181, 16.779], [10.163, 8.303, 15.839], [1.365, 9.329, 16.125], [9.741, 4.483, 17.662], [6.738, 4.489, 19.966], [3.518, 4.974, 15.667], [8.309, 3.043, 17.429], [0.761, 6.182, 14.024], [4.21, 0.987, 19.772], [7.061, 6.237, 21.785], [4.251, 9.739, 21.73], [1.36, 2.823, 14.474], [6.541, 2.495, 16.69], [8.205, 0.988, 21.354], [2.09, 7.495, 16.479], [4.251, 6.235, 21.726], [8.21, 7.987, 21.356], [1.493, 7.987, 19.966], [2.956, 4.485, 21.356], [7.057, 2.74, 21.783], [6.741, 7.986, 19.968], [5.62, 2.739, 20.256], [7.059, 9.736, 21.783], [9.504, 1.189, 17.592], [1.74, 0.958, 16.489], [5.621, 9.737, 20.257], [5.46, 2.784, 18.226], [6.599, 6.113, 14.157], [0.371, 2.738, 20.253], [3.116, 9.485, 14.823], [8.208, 4.488, 21.356], [1.485, 0.987, 19.966], [1.832, 4.698, 14.794], [0.373, 6.239, 20.256], [10.335, 9.769, 17.936], [3.75, 7.798, 17.728], [4.216, 7.993, 19.775], [4.247, 2.737, 21.724], [1.52, 6.208, 17.261], [8.398, 5.874, 16.922], [4.17, 6.762, 12.236], [5.246, 9.604, 18.115], [2.502, 0.002, 13.794], [5.979, 4.319, 16.205], [9.856, 1.552, 15.678], [10.171, 4.304, 10.549]]}, "structure_after_r2SCAN": {"cell_angstrom": [10.5, 10.5, 27.0], "elements": "O Si O Si O O O Si Si Si Si O O O O O O O Si O O O O O O O O Si Si O O O Si Si Si Si O O O O O Si O Si Si O O Si O O O Si Si Si O O Si O O O O O O O O O O Si Si O O Si O O O O Hf O Hf O Hf O O O O O O O Hf O O O O Hf O Hf Hf Hf Hf Hf O O O O O O O O Hf Hf O O O O O O O O Hf Hf O O Hf O Hf O O Hf O Hf O Hf O O Hf O Hf O Hf Hf O Hf O O Be O Be O Be O O Be", "tags": "11100011011101111000110011011101001011001111000111100000000100000100000112211211111112122112122122112222121111211122211212222222211211212212112211111111", "positions_angstrom": [[4.476, 7.98, 16.009], [3.582, 2.138, 12.019], [6.719, 2.601, 9.969], [8.991, 2.382, 6.317], [5.299, 9.043, 7.216], [9.316, 6.219, 5.231], [3.03, 1.022, 12.984], [9.231, 1.521, 11.148], [4.609, 7.704, 7.799], [2.204, 4.755, 11.346], [6.678, 2.744, 11.618], [1.782, 10.174, 10.15], [9.418, 9.768, 7.579], [9.95, 2.882, 10.798], [6.92, 5.613, 9.591], [2.89, 6.155, 11.601], [4.369, 5.082, 9.542], [3.86, 3.095, 8.105], [1.38, 1.75, 6.676], [6.755, 5.609, 5.224], [2.895, 3.625, 12.284], [4.89, 7.574, 9.403], [10.026, 8.776, 5.23], [5.055, 3.831, 5.965], [6.931, 4.237, 12.248], [8.668, 0.862, 9.776], [8.08, 2.36, 7.671], [5.478, 6.155, 9.979], [6.871, 5.813, 12.692], [4.068, 7.714, 13.352], [10.437, 7.407, 7.429], [7.922, 1.805, 12.123], [5.292, 5.45, 5.897], [2.692, 6.386, 6.248], [2.621, 0.826, 9.385], [8.342, 5.941, 8.857], [5.563, 6.343, 11.654], [9.544, 5.498, 9.812], [0.071, 2.704, 6.59], [8.96, 0.892, 5.613], [2.003, 4.297, 9.778], [0.542, 1.632, 15.175], [0.613, 4.99, 11.698], [0.504, 9.608, 10.961], [9.948, 10.167, 6.081], [8.339, 5.241, 7.416], [8.464, 3.611, 5.398], [7.495, 1.564, 8.949], [10.206, 0.333, 11.656], [0.751, 8.496, 12.099], [5.208, 2.292, 12.132], [4.161, 2.634, 6.583], [5.199, 0.071, 7.731], [8.218, 5.172, 5.797], [0.951, 0.298, 6.078], [2.693, 2.35, 5.911], [10.4, 7.28, 5.798], [2.547, 5.174, 7.341], [3.906, 0.121, 8.71], [10.201, 8.682, 9.874], [8.208, 7.57, 8.698], [5.4, 6.366, 7.264], [3.919, 6.022, 5.214], [6.625, 0.3, 8.439], [1.715, 1.569, 8.24], [3.18, 1.854, 10.478], [4.995, 1.237, 6.605], [9.597, 8.398, 8.429], [3.162, 4.442, 8.669], [3.12, 7.67, 7.142], [1.366, 6.71, 5.397], [4.14, 8.727, 14.525], [8.269, 6.543, 12.325], [1.306, 9.936, 21.869], [1.306, 6.438, 21.873], [0.338, 5.08, 16.523], [3.62, 4.66, 17.651], [1.304, 2.936, 21.869], [5.81, 9.981, 16.478], [-0.314, 2.913, 18.27], [3.143, 1.184, 17.741], [-0.308, 6.6, 18.25], [2.542, 3.042, 17.848], [4.956, 6.474, 18.067], [4.598, 1.282, 16.323], [3.711, 4.689, 19.86], [2.358, 6.172, 18.225], [8.96, 4.694, 19.858], [2.456, 8.187, 21.445], [2.257, 9.753, 17.784], [7.158, 0.847, 16.977], [8.964, 8.186, 19.86], [0.722, 0.278, 14.28], [2.453, 1.187, 21.442], [6.231, 1.189, 20.056], [10.251, 6.775, 12.245], [-0.13, 9.936, 20.34], [5.121, 6.438, 20.344], [8.859, 8.092, 17.574], [6.139, 6.462, 16.235], [8.957, 1.193, 19.857], [0.986, 4.689, 20.055], [8.997, 9.94, 21.808], [8.995, 2.941, 21.809], [5.373, 9.765, 14.542], [8.998, 6.438, 21.815], [7.0, 8.398, 16.863], [9.746, 8.524, 15.945], [0.985, 9.484, 16.126], [9.268, 4.68, 17.749], [6.235, 4.69, 20.054], [3.013, 5.103, 15.758], [7.881, 3.259, 17.333], [0.386, 6.36, 13.962], [3.707, 1.188, 19.859], [6.558, 6.438, 21.872], [3.748, 9.939, 21.817], [0.893, 3.015, 14.47], [6.063, 2.711, 16.715], [7.702, 1.189, 21.441], [1.663, 7.648, 16.521], [3.748, 6.436, 21.813], [7.707, 8.187, 21.443], [0.99, 8.188, 20.053], [2.453, 4.686, 21.443], [6.554, 2.94, 21.87], [6.238, 8.187, 20.055], [5.117, 2.939, 20.343], [6.556, 9.937, 21.87], [9.012, 1.372, 17.666], [1.518, 1.132, 16.41], [5.118, 9.937, 20.344], [5.049, 2.969, 18.297], [6.465, 6.14, 14.219], [-0.132, 2.939, 20.34], [2.706, 9.478, 14.757], [7.705, 4.689, 21.443], [0.982, 1.188, 20.053], [1.341, 4.882, 14.878], [-0.13, 6.439, 20.344], [9.864, 9.982, 18.058], [3.303, 7.961, 17.801], [3.712, 8.194, 19.862], [3.744, 2.938, 21.812], [1.055, 6.404, 17.341], [7.935, 6.091, 17.055], [4.083, 6.773, 12.254], [4.771, 9.819, 18.172], [2.193, 0.11, 13.798], [5.476, 4.544, 16.289], [9.56, 1.562, 15.79], [10.178, 4.318, 10.558]]}, "run_times": ["melt and quench of 2 cells with the learned potential PET-MAD, 64 runs (152 atoms): 2,042 to 4,110 s each on 4 vCPUs (AMD EPYC, Intel Xeon).", "r²SCAN relaxation, 128 runs (152 atoms): 95 to 919 s each on 16 vCPUs (AMD EPYC, Intel Xeon).", "HSE06 single point, 4 runs (152 atoms): 384 to 696 s each on 16 vCPUs (AMD EPYC, Intel Xeon)."]}